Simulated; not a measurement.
{"formula": "Co2(PO4)F", "space_group": "C2/c", "property": "magnetic ground state among collinear orders", "method": {"name": "r²SCAN+U (U = 2.3 eV on Co)", "program": "dft", "known_error": "On oxides and halides with a U in our tests, it told rightly whether a magnet has a net moment or is an antiferromagnet in 158 of 184, missed measured ordered moments by 0.3 μB on average, and gave an order to 10 of 11 that really have none. Its competing phases and elements may have used one too. Put on one zero, their energies agreed within 0.13 meV per atom in nine of ten, but about one magnetic run in fifty ended in another state."}, "notes": ["The moments are spins alone, and a site's is that within a sphere whose radius is about 0.4 of its atom's shortest bond.", "A label such as Co1 counts that element's sites, in the structure's order.", "In our tests on oxides, the gap in r²SCAN with a U missed measured ones by 0.5 eV on average, and was about as often too wide as too narrow."], "caution": "Some of these results are doubtful; see the notes after them.", "values": {"magnetic_order": "antiferromagnetic", "kind_of_order_is_decided_in_this_method": true, "net_moment_μB_per_formula_unit": 0.0, "site_moments_μB": {"Co1": [2.6, -2.6], "Co2": [2.63, -2.63], "O1": [0.06, -0.06], "O3": [0.05, -0.05], "O4": [0.04, -0.04]}, "list_of_orders": [{"order": "spins opposed in none of the Co1–Co1 pairs at 3.19 Å, none of the Co1–Co2 pairs at 3.24 Å, all of the Co2–Co2 pairs at 3.30 Å, all of the Co1–Co2 pairs at 3.38 Å and all at 3.82 Å", "energy_meV_per_magnetic_atom": -5.9}, {"order": "spins opposed in none of the Co1–Co1 pairs at 3.19 Å, all of the Co1–Co2 pairs at 3.24 Å, all of the Co2–Co2 pairs at 3.30 Å, all of the Co1–Co2 pairs at 3.38 Å and all at 3.82 Å", "energy_meV_per_magnetic_atom": -5.5}, {"order": "the ground state's order (spins opposed in none of the Co1–Co1 pairs at 3.19 Å, none of the Co1–Co2 pairs at 3.24 Å, none of the Co2–Co2 pairs at 3.30 Å, all of the Co1–Co2 pairs at 3.38 Å and all at 3.82 Å)", "energy_meV_per_magnetic_atom": -5.4}, {"order": "spins opposed in all of the Co1–Co1 pairs at 3.19 Å, all of the Co1–Co2 pairs at 3.24 Å, all of the Co2–Co2 pairs at 3.30 Å, none of the Co1–Co2 pairs at 3.38 Å and all at 3.82 Å", "energy_meV_per_magnetic_atom": -4.8}, {"order": "parallel spins", "energy_meV_per_magnetic_atom": 0}]}, "structure": {"cell": {"a": 13.042, "b": 6.408, "c": 9.776, "beta": 119.23}, "sites": [["Co", "8f", 0.0577, 0.2204, 0.0039], ["Co", "8f", 0.1547, 0.3987, 0.356], ["P", "8f", 0.1759, 0.0979, 0.8085], ["O", "8f", 0.0802, 0.0406, 0.6414], ["O", "8f", 0.1321, 0.2857, 0.8649], ["O", "8f", 0.1952, 0.0847, 0.421], ["O", "8f", 0.2109, 0.3449, 0.1941], ["F", "8f", 0.0094, 0.3937, 0.3874]], "relaxed_in": "r²SCAN+U (U = 2.3 eV on Co)", "starting_structure": "a calculated one from the Materials Project"}, "ground_state": {"method": "r²SCAN+U", "program": "dft", "energy_above_hull_meV_per_atom": 0}, "notes_on_the_results": {"notes": ["By their coarse meshes of k-points, the list's energies can be several meV off.", "Spins are parallel out to 3.30 Å, and opposed in all of the Co1–Co2 pairs at 3.38 Å and in all of the Co2–Co2 pairs at 3.52 Å. The spins form alternating (001) layers, 1.2 to 1.8 Å apart.", "No state is clearly lower than this one, of those found from 55 collinear starts. The list's distances and energies, per Co, are from rougher runs with fewer k-points, on the structure relaxed from parallel spins. With the full k-points, and relaxed only where that promised a gain, this state lies 5.4 meV per Co below parallel spins. Relaxing this order promised next to no gain, so its structure is the one to which the parallel start relaxed. The list leaves out further states, from −5.3 up.", "The electrons with a U may settle in several states, and this is the lowest that a search found in this cell."]}}